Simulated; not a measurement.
{"formula": "Bi2MgFeO6", "space_group": "R3", "property": "Bader charges", "method": {"name": "r²SCAN+U (U = 2.5 eV on Fe), with Bader's analysis of the density", "program": "our DFT code", "known_error": "In our tests on over 100 crystals, our DFT code's and VASP's mean charges of an element differed by 0.01 e in the median, and by about 0.3 e at most, in perchlorates, where our DFT code's match a calculation with all the electrons."}, "notes": ["Sites are numbered by element in the order of the structure's list, and are given only where an element's atoms differ by 0.05 e or more.", "A Bader charge is not an oxidation state: in a salt it's usually smaller, and in an alloy it also counts how the atoms share the space.", "Our own script averages the atoms' charges, and gives any maximum of the density on a bond between two like atoms of a non-metal or metalloid to those atoms.", "The values leave out spin–orbit coupling.", "The remaining notes are on the crystal's structure and ground state.", "In our tests on oxides, the gap in r²SCAN with a U missed measured ones by 0.5 eV on average, and was about as often too wide as too narrow.", "r²SCAN+U can choose the wrong magnetic order, or give one to a crystal that really has none."], "caution": "The crystal's structure or ground state is in some doubt; see the notes after the results.", "values": {"mean_charges_e": {"Bi": 2.04, "Mg": 1.76, "Fe": 1.9, "O": -1.29}, "charges_of_unlike_sites_e": {"Bi1": 2.12, "Bi2": 1.95}, "mean_basin_volumes_Å3": {"Bi": 17.0, "Mg": 4.7, "Fe": 7.8, "O": 13.2}}, "structure": {"cell": {"a": 5.549, "c": 14.145}, "sites": [["Bi", "3a", 0, 0, 0], ["Bi", "3a", 0, 0, 0.4945], ["Mg", "3a", 0, 0, 0.2155], ["Fe", "3a", 0, 0, 0.7161], ["O", "9b", 0.0727, 0.3605, 0.282], ["O", "9b", 0.0937, 0.7436, 0.7798]], "relaxed_in": "r²SCAN+U (U = 2.5 eV on Fe)", "starting_structure": "a calculated one, made by putting other elements into a structure from the Materials Project or the Crystallography Open Database and relaxing it with the learned potential PET-OMat"}, "ground_state": {"method": "r²SCAN+U", "program": "our DFT code", "energy_above_hull_meV_per_atom": 78, "magnetic_order": "antiferromagnetic", "kind_of_order_is_decided_in_this_method": false}, "notes_on_the_results": {"notes": ["The remaining notes are on the crystal's structure and ground state.", "The magnetic order is undecided, since the states that were compared may fill their orbitals differently.", "In its magnetic order, a distortion shifts atoms by up to 0.02 Å, which is averaged out in the structure that is given.", "The ground state's band edges weren't searched for again with spin–orbit coupling, so its gap with that may be too wide."]}, "run_times": {"this_property": ["Our DFT code, r²SCAN+U single point with Bader charges (40 atoms, 128 k-points, spin-polarised): 9.3 min on 16 vCPUs (AMD EPYC)."]}}